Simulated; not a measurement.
{"formula": "Ge13Si18P", "space_group": "Pm", "property": "plasma frequency and Fermi velocity", "method": {"name": "r²SCAN", "program": "The DFT code and BoltzTraP2 26.3.1", "known_error": "In our tests on 28 metals, its plasma frequencies missed the measured ones by 13% in the median and were mostly too high, most of all in the magnets Fe and FeSn, at 1.7 and 2.6 times the measured."}, "notes": ["BoltzTraP2 interpolated the bands from 613 irreducible k-points. The sums over the Fermi surface are at 300 K, without spin–orbit coupling. The plasma frequency is Drude's, unscreened. All electrons are taken to have one mean free path λ, which isn't calculated. Correlations that make electrons heavier are left out."], "values": {"plasma_frequency_eV": 1.62, "rms_fermi_velocity_1e5_m_per_s": 4.79, "resistivity_times_mean_free_path_1e-16_ohm_m2": 105, "lowest_plasma_frequency_eV": 0.51, "highest_plasma_frequency_eV": 2.37, "resistivity_times_mean_free_path_along_best_axis_1e-16_ohm_m2": 62.0, "resistivity_times_mean_free_path_along_worst_axis_1e-16_ohm_m2": 510}, "structure": {"cell": {"a": 5.497, "b": 3.926, "c": 31.142, "beta": 90}, "sites": [["Ge", "1a", 0, 0, 0], ["Ge", "1a", -0.0009, 0, 0.2506], ["Ge", "1a", -0.0018, 0, 0.5031], ["Ge", "1a", 0.0104, 0, 0.8753], ["Ge", "1a", 0.2481, 0, 0.5683], ["Ge", "1a", 0.249, 0, 0.3157], ["Ge", "1a", 0.2599, 0, 0.0641], ["Ge", "1a", 0.2703, 0, 0.811], ["Ge", "1b", 0.5091, 0.5, 0.3146], ["Ge", "1b", 0.5096, 0.5, 0.5673], ["Ge", "1b", 0.7479, 0.5, 0.8758], ["Ge", "1b", 0.759, 0.5, 0.1265], ["Ge", "1b", 0.7591, 0.5, 0.3797], ["Si", "1a", 0.0103, 0, 0.1271], ["Si", "1a", 0.0089, 0, 0.3797], ["Si", "1a", 0.2606, 0, 0.9383], ["Si", "1a", 0.2621, 0, 0.6917], ["Si", "1a", 0.2587, 0, 0.1885], ["Si", "1a", 0.2583, 0, 0.441], ["Si", "1a", 0.9983, 0, 0.6316], ["Si", "1b", 0.5, 0.5, 0.9392], ["Si", "1b", 0.5003, 0.5, 0.189], ["Si", "1b", 0.4992, 0.5, 0.4418], ["Si", "1b", 0.5057, 0.5, 0.6922], ["Si", "1b", 0.5104, 0.5, 0.0631], ["Si", "1b", 0.5213, 0.5, 0.8103], ["Si", "1b", 0.7495, 0.5, 0.0005], ["Si", "1b", 0.7492, 0.5, 0.2504], ["Si", "1b", 0.7483, 0.5, 0.5031], ["Si", "1b", 0.7561, 0.5, 0.6308], ["Si", "1b", 0.7804, 0.5, 0.7504], ["P", "1a", 0.0031, 0, 0.7502]], "relaxed_in": "r²SCAN", "starting_structure": "a calculated one from the Open Quantum Materials Database"}, "ground_state": {"method": "r²SCAN", "program": "dft", "energy_above_hull_meV_per_atom": 34, "magnetic_order": "none"}, "notes_on_the_results": {"notes": ["The plasma frequency is 2.37 eV along b, 1.41 along a and 0.51 along c, with a root mean square of 1.62. On their own k-mesh, these sums have 0.092 states per eV and atom at the Fermi level.", "The resistivity times λ is 62.0 × 10⁻¹⁶ Ω m² along b, 94.3 along a and 510 along c, with a harmonic mean of 105."]}, "run_times": {"this_property": ["r²SCAN single point with band energies, 7 runs (32 atoms, 60 k-points): from 29 s (bands at 35 k-points) to 3.4 min (bands at 613 k-points) on 16 vCPUs, summing to 15 min.", "BoltzTraP2, band interpolation and Boltzmann transport, 4 runs (32 atoms): from 2 s (7 bands, 35 irreducible k-points) to 3 s (9 bands, 613 irreducible k-points) on 4 vCPUs (AMD EPYC), summing to 10 s.", "Together these used 4.0 vCPU-hours."]}}